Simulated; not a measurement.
{"formula": "YRhZn", "space_group": "Cmcm", "property": "barrier to an atom's migration", "of": {"atom": "Y", "mechanism": "vacancy", "path": "the easiest"}, "method": {"name": "r²SCAN in a supercell, on paths from nudged elastic bands in the learned potential PET-MAD", "program": "The DFT code, with UPET 0.3.1 and ASE 3.30 for the paths", "known_error": "For vacancies in eight pure metals in our tests, plain r²SCAN missed measured barriers by 0.12 eV on average."}, "notes": ["The barrier is the least energy, above the lowest form of one isolated vacancy, at which the hops that were found join into an endless path. The energy to make the vacancy, its binding to other defects, and zero-point motion are left out.", "The supercell has 48 atoms and repeats every 9.9 Å, with the crystal's lattice held. The vacancy is neutral, since the crystal is a metal.", "The potential's own values and the size corrections come from structures that the learned potential PET-MAD relaxed and DFT didn't. The potential was trained on r²SCAN.", "Each energy has its own size correction, for the strain between the defect and its periodic copies, which the potential finds in a cell of 288 atoms.", "Fixed settings of the search for hops, unless a run says otherwise: BFGS relaxes the defect's forms to 0.015 eV/Å or for 150 steps, whichever comes first. A band starts with 5 to 9 images between its ends, and has springs of 1 eV/Å² and the improved tangent. FIRE moves it to 0.3 eV/Å or for 25 steps, and then, with its top image climbing and looser limits for the others, to 0.04 eV/Å or for 80 steps. A band that passes a resting place is split there. A top image that hasn't settled is then moved on its own, by BFGS. A hop is given up if its ends relax to other places, if over 0.12 eV/Å is left on its top image, or if an atom jumps over 2.2 Å between images. In a larger cell BFGS relaxes each form and saddle to 0.01 eV/Å or for 110 steps, with a saddle kept from moving along its band. Any band still running 120 minutes into the search is stopped, and so is any relaxation at 180 minutes.", "Fixed settings of DFT's correction of a hop: it takes up to 10 quasi-Newton steps, which start from the potential's force constants and move no atom over 0.2 Å. They end once the next is predicted to change the energy by under 0.02 eV, or 0.06 after the last that is allowed, and that change is added. A saddle whose first forces reach 0.15 eV/Å (rms) is also tested by a step off it."], "caution": "Some of these results are doubtful; see the notes after them.", "values": {"barrier_eV": 1.27, "path_crosses_the_crystal": "in the ac plane", "hops_calculated_in_DFT": [{"between": "two Y sites", "length_Å": 3.56, "saddle_above_the_lowest_form_eV": 1.27}], "neighbours_of_the_moving_atom": {"at_the_limiting_saddle": "2 Rh at 2.60 Å and 2 Zn at 2.88 Å", "nearest_other_atom_there": "Y at 3.48 Å", "nearest_Rh_there_had_they_not_moved": "2.37 Å", "nearest_Rh_when_it_is_on_its_lattice_site": "5 at 2.88 to 3.04 Å"}, "size_correction_in_the_barrier_eV": 0.01, "by_the_learned_potential_alone": {"barrier_eV": 1.33, "energies_along_the_limiting_hop_without_size_correction_eV": [0.0, 0.38, 1.03, 1.32, 0.95, 0.32, 0.0], "limiting_hop_bows_by_Å": 0.0}}, "structure": {"cell": {"a": 4.118, "b": 9.812, "c": 5.568}, "sites": [["Y", "4c", 0, 0.2912, 0.25], ["Rh", "4c", 0, 0.5848, 0.25], ["Zn", "4a", 0, 0, 0]], "relaxed_in": "r²SCAN", "starting_structure": "a calculated one from the Alexandria database"}, "ground_state": {"method": "r²SCAN", "program": "dft", "energy_above_hull_meV_per_atom": 16, "magnetic_order": "none"}, "notes_on_the_results": {"notes": ["For the vacancy, DFT's energy is that of a structure which the potential relaxed and DFT didn't, since DFT's forces on it were already small. Only hops between Y's own sites were tried, though in an alloy a path through another element's may be lower.", "On the potential's vacancy and saddle, r²SCAN found forces of 0.07 eV/Å (rms). Relaxing the saddle in r²SCAN moved atoms by up to 0.03 Å. That took 1 step for the saddle.", "No barrier is given for all three directions, since the lowest path that was found between Y's own sites needs a hop of 5.32 Å, while Zn's lie 3.18 Å from them, so that a cycle of jumps through those, which isn't tried, may be lower.", "In the supercell the potential has 1.32 eV for the saddle that limits its own easiest path, and on the same structures, with no atom moved, a second potential, PET-OMat, has 1.44 eV.", "The search follows a limited number of forms and hops, and can miss a lower path. Of 5 candidate hops, 3 were followed to a saddle.", "The remaining notes are on the crystal's structure and ground state.", "The crystal lies 16 meV per atom above another structure of this formula, one from the Materials Project in space group Pnma."]}, "run_times": {"this_property": ["The learned potential PET-MAD, relaxations and nudged elastic bands for a vacancy's hops (47 atoms, at least 3 paths, minima and saddles relaxed again with 287 atoms): 8.7 min on 16 vCPUs (AMD EPYC).", "The learned potential PET-MAD, finite-difference Hessian to precondition DFT's steps, 2 runs (47 atoms): 45 s each on 4 vCPUs (AMD EPYC).", "r²SCAN single point, 3 runs (47 atoms, 75 k-points): 85 s to 3.1 min each on 16 vCPUs, summing to 6.0 min.", "Together these used 4.0 vCPU-hours."]}}